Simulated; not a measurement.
{"formula": "BaPtBr4", "space_group": "I-4m2", "property": "band gap", "method": {"name": "HSE06, without phonons or spin–orbit coupling, but for the values that name the coupling", "program": "dft", "known_error": "In our tests on nine compounds of Pd, Pt or Ir without moments, none an oxide, fluoride or chloride, HSE06 missed the measured gap by 0.3 eV on average, either way."}, "notes": ["The change that spin–orbit coupling makes to the gap is from HSE06 made self-consistent with it.", "Coordinates of k are in the reciprocal axes of the conventional cell."], "structure": {"cell": {"a": 7.313, "c": 8.057}, "sites": [["Ba", "2a", 0, 0, 0], ["Pt", "2c", 0, 0.5, 0.25], ["Br", "8h", 0.2367, 0.7367, 0.25]], "relaxed_in": "r²SCAN+rVV10", "starting_structure": "a calculated one from the Alexandria database"}, "values": {"band_gap_eV": 2.8, "gap_type": "indirect", "valence_top_at": "zone-boundary point k = (0.5, 0.5, 0)", "conduction_bottom_at": "zone-boundary point k = (0.5, 0.5, 0.5)", "least_direct_gap_eV": 2.85, "least_direct_gap_at": "zone-boundary point k = (0.5, 0.5, 0)", "band_gap_with_spin_orbit_eV": 2.64, "least_direct_gap_with_spin_orbit_eV": 2.71}, "ground_state": {"method": "r²SCAN+rVV10", "program": "dft", "energy_above_hull_meV_per_atom": 101, "band_gap_eV": 1.74, "band_gap_with_spin_orbit_eV": 1.55, "magnetic_order": "none"}, "run_times": {"this_property": ["HSE06 single point with band energies, 2 runs (6 atoms): 7 s (16 k-points, bands at 2 k-points) and 18 s (75 k-points, bands at 5 k-points) on 16 vCPUs (Intel Xeon).", "HSE06+SOC single point with band energies (6 atoms, 16 k-points, bands at 2 k-points): 47 s on 16 vCPUs (Intel Xeon).", "Together these used 19 vCPU-minutes."]}}